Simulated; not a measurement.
{"formula": "ScMg4Ag", "space_group": "P4/mmm", "property": "plasma frequency and Fermi velocity", "method": {"name": "r²SCAN", "program": "The DFT code and BoltzTraP2 26.3.1", "known_error": "In our tests on 28 metals, its plasma frequencies missed the measured ones by 13% in the median and were mostly too high, most of all in the magnets Fe and FeSn, at 1.7 and 2.6 times the measured."}, "notes": ["BoltzTraP2 interpolated the bands from 570 irreducible k-points. The sums over the Fermi surface are at 300 K, without spin–orbit coupling. The plasma frequency is Drude's, unscreened. All electrons are taken to have one mean free path λ, which isn't calculated. Correlations that make electrons heavier are left out.", "These are the figures of the magnetic order that is given, and can change much with that order."], "caution": "The crystal's structure or ground state is in some doubt; see the notes after the results.", "values": {"plasma_frequency_eV": 4.86, "rms_fermi_velocity_1e5_m_per_s": 5.98, "resistivity_times_mean_free_path_1e-16_ohm_m2": 13.4, "lowest_plasma_frequency_eV": 3.6, "highest_plasma_frequency_eV": 5.38, "resistivity_times_mean_free_path_along_best_axis_1e-16_ohm_m2": 11.2, "resistivity_times_mean_free_path_along_worst_axis_1e-16_ohm_m2": 22.2}, "structure": {"cell": {"a": 3.331, "c": 11.492}, "sites": [["Sc", "1a", 0, 0, 0], ["Mg", "2g", 0, 0, 0.3603], ["Mg", "2h", 0.5, 0.5, 0.1849], ["Ag", "1d", 0.5, 0.5, 0.5]], "relaxed_in": "r²SCAN", "starting_structure": "a calculated one from the Alexandria database"}, "ground_state": {"method": "r²SCAN", "program": "dft", "energy_above_hull_meV_per_atom": 20, "magnetic_order": "antiferromagnetic", "kind_of_order_is_decided_in_this_method": false}, "notes_on_the_results": {"notes": ["The plasma frequency is 5.38 eV in the ab plane and 3.60 along c, with a root mean square of 4.86. On their own k-mesh, these sums have 0.54 states per eV and atom at the Fermi level.", "The resistivity times λ is 11.2 × 10⁻¹⁶ Ω m² in the ab plane and 22.2 along c, with a harmonic mean of 13.4.", "The remaining notes are on the crystal's structure and ground state.", "The crystal lies 20 meV per atom above another structure of this formula, one built by analogy in space group Cmmm.", "The magnetic order is undecided, since the lowest states are too close to rank with confidence. DFT often gives a metal weak moments that the real one lacks, so this one's may not be real."]}, "run_times": {"this_property": ["r²SCAN single point with band energies, 7 runs (12 atoms, 484 k-points, spin-polarised): from 18 s (bands at 49 k-points) to 62 s (bands at 570 k-points) on 16 vCPUs (AMD EPYC), summing to 4.1 min.", "BoltzTraP2, band interpolation and Boltzmann transport, 4 runs (12 atoms, 20 bands): from 12 s (49 irreducible k-points) to 27 s (570 irreducible k-points) on 4 vCPUs (AMD EPYC), summing to 74 s.", "Together these used 71 vCPU-minutes."]}}